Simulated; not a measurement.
{"formula": "K2NiI2Br2", "space_group": "Fmmm", "property": "relaxed structure and formation energy", "method": {"name": "r²SCAN+U+rVV10 (U = 2.4 eV on Ni)", "program": "dft", "known_error": "On oxides and halides with a U in our tests, it missed measured formation enthalpies by 0.03 eV per atom and volumes by 2% on average. Its competing phases and elements may have used any of our builds. Put on one zero, their energies agreed within 0.13 meV per atom in nine of ten, but about one magnetic run in fifty ended in another state."}, "notes": ["A learned potential took the relaxation's first steps, and DFT finished it. No distortion of lower symmetry was looked for, except any that an order of spins or orbitals brings, so the crystal may be unstable against one.", "The values with spin–orbit coupling rest on a further run, with no atom moved and the spins started along c. All the others leave it out.", "The hull is built from a list of measured and predicted phases of these elements, in the same method. Most of those were relaxed by a learned potential and then loosely by DFT, which in a few left the potential's cell as it was.", "The energies of the metals with a U, and of O₂, F₂ and Cl₂, each have a shift that is fitted to measured formation enthalpies.", "The formation energy is relative to bcc K, Ni's fitted energy, solid I₂ and solid Br₂.", "Our list of phases has no other structure of this formula, so none was compared.", "Its gap is called direct or indirect in the zone of the magnetic cell, which is twice as large as the crystal's primitive cell and folds its bands.", "In our tests on five chlorides and bromides, the gap in r²SCAN with a U was up to 1.5 eV too narrow.", "r²SCAN+U+rVV10 can choose the wrong magnetic order, or give one to a crystal that really has none."], "caution": "Some of these results are doubtful; see the notes after them.", "values": {"formation_energy_eV_per_atom": -1.128, "energy_above_hull_meV_per_atom": 125, "band_gap_eV": 1.33, "gap_is_direct": true, "least_direct_gap_eV": 1.33, "density_g_per_cm3": 3.67, "volume_Å3_per_atom": 35.59, "magnetic_order": "antiferromagnetic", "kind_of_order_is_decided_in_this_method": true, "net_moment_μB_per_formula_unit": 0.0, "formation_energy_with_spin_orbit_eV_per_atom": -1.12, "band_gap_with_spin_orbit_eV": 1.25, "dimensions_of_bonding": 3, "is_polar": false, "nearest_neighbours_Å": {"Ni–Br": 2.45, "Ni–I": 2.7, "K–Br": 3.3}, "neighbours": {"K": "4 Br at 3.30 Å and 4 I at 3.67 Å [distorted KBr₄I₄ cube]", "Ni": "2 Br at 2.45 Å (180° apart) and 2 I at 2.70 Å [NiBr₂I₂ square]", "I": "1 Ni at 2.70 Å and 4 K at 3.67 Å", "Br": "1 Ni at 2.45 Å and 4 K at 3.30 Å"}, "lowest_mixture_of_other_formulas": [{"formula": "KI", "space_group": "Fm-3m", "share_of_atoms": 0.571, "formation_energy_eV_per_atom": -1.693, "structure_is_from": "the Materials Project"}, {"formula": "NiBr2", "space_group": "R-3m", "share_of_atoms": 0.429, "formation_energy_eV_per_atom": -0.666, "structure_is_from": "the Materials Project"}], "energy_above_that_mixture_meV_per_atom": 125}, "structure": {"cell": {"a": 8.568, "b": 9.806, "c": 11.862}, "sites": [["K", "8f", 0.25, 0.25, 0.25], ["Ni", "4a", 0, 0, 0], ["I", "8h", 0, 0.2758, 0], ["Br", "8i", 0, 0, 0.2068]], "relaxed_in": "r²SCAN+U+rVV10 (U = 2.4 eV on Ni)", "before_relaxation": {"source": "a calculated one from the Alexandria database", "space_group": "Fmmm", "cell": {"a": 9.15, "b": 10.136, "c": 11.622}, "sites": [["K", "8f", 0.25, 0.25, 0.25], ["Ni", "4a", 0, 0, 0], ["I", "8h", 0, 0.2513, 0], ["Br", "8i", 0, 0, 0.2027]]}}, "notes_on_the_results": {"notes": ["Occupations of the d shells' natural orbitals, out of 1 for each spin, with U = 2.4 eV on Ni: Ni, majority 1.00 × 4, 0.99 and minority 1.00 × 3, 0.36, 0.03.", "The electrons with a U may settle in several states, and this is the lowest that a search found in this cell."]}, "run_times": {"relaxation_and_ground_state": ["The learned potential PET-OMat, first guess at the structure, which DFT may not use (7 atoms): 6 s on 4 vCPUs (AMD EPYC).", "r²SCAN+U+rVV10 single point, 13 runs: from 5 s (7 atoms, 36 k-points, light settings) to 13 s (7 atoms, 128 k-points, spin-polarised, light settings) on 4 vCPUs (AMD EPYC), summing to 1.9 min.", "r²SCAN+U+rVV10 single point, 6 runs (14 atoms, 64 k-points, spin-polarised, light settings): 6 to 8 s each on 16 vCPUs (AMD EPYC), summing to 43 s.", "r²SCAN+U+rVV10 relaxation (7 atoms, 36 k-points, 7 steps): 12 s on 4 vCPUs (AMD EPYC).", "r²SCAN+U+rVV10 relaxation, 6 runs (spin-polarised): from 4 s (7 atoms, 45 k-points, 2 steps) to 17 s (14 atoms, 96 k-points, 2 steps) on 16 vCPUs (AMD EPYC), summing to 56 s.", "r²SCAN+U+rVV10 search for the lowest filling of the orbitals (14 atoms, 8 k-points, spin-polarised, light settings): 12 s on 4 vCPUs (AMD EPYC).", "r²SCAN+U+rVV10 search for the lowest filling of the orbitals (14 atoms, 8 k-points, spin-polarised, light settings): 12 s on 16 vCPUs (Intel Xeon).", "r²SCAN+U+rVV10 single point, 16 runs (spin-polarised): from 5 s to 2.0 min (both of those: 14 atoms, 16 k-points, light settings) on 16 vCPUs (Intel Xeon), summing to 4.7 min.", "r²SCAN+U+rVV10 relaxation, 8 runs (spin-polarised): from 15 s (7 atoms, 45 k-points, 7 steps) to 46 s (14 atoms, 96 k-points, 2 steps) on 16 vCPUs (Intel Xeon), summing to 3.8 min.", "r²SCAN+U+rVV10 single point with band energies, 3 runs (14 atoms, spin-polarised): from 11 s (16 k-points, bands at 10 k-points) to 23 s (96 k-points, bands at 33 k-points) on 16 vCPUs (Intel Xeon), summing to 49 s.", "r²SCAN+U+rVV10+SOC single point with band energies (14 atoms, 16 k-points, bands at 10 k-points): 1.7 min on 16 vCPUs (Intel Xeon).", "Together these used 3.6 vCPU-hours."]}}